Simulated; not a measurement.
{"formula": "CsTlHfBr6", "space_group": "P-31c", "property": "electric field gradients and quadrupole couplings", "method": {"name": "r²SCAN+rVV10", "program": "dft", "known_error": "In our tests on 74 crystals, 83 quadrupole couplings of various elements lay typically 10% from the measured ones, and within 25% four times in five, though small ones can be far off."}, "notes": ["The gradients are for atoms at rest. Vzz is the tensor's principal value of largest size. A coupling is the size of eQVzz/h, for the isotope's tabulated quadrupole moment Q (Stone, IAEA, INDC(NDS)-0833, 2021).", "Spin–orbit coupling is left out, which can move the gradients at and beside Tl and Hf. In our tests it moved some heavy elements' by next to nothing, and Bi's in Bi₂Se₃ by over half.", "We haven't compared a gradient at Tl with measurement, so the known error doesn't cover it.", "The remaining notes are on the crystal's structure and ground state.", "The gap of a halide in r²SCAN+rVV10 is typically 25 to 35% too narrow, by our tests.", "With spin–orbit coupling a gap in r²SCAN+rVV10 is usually too narrow, so it needn't be nearer the real one than the gap without."], "structure": {"cell": {"a": 8.056, "c": 12.89}, "sites": [["Cs", "2b", 0, 0, 0], ["Tl", "2c", "1/3", "2/3", 0.25], ["Hf", "2d", "2/3", "1/3", 0.25], ["Br", "12i", 0.0624, 0.4103, 0.6321]], "relaxed_in": "r²SCAN+rVV10", "starting_structure": "a calculated one from the Alexandria database"}, "values": {"sites": {"Cs": {"Vzz_1e21_V_per_m2": 3.04, "asymmetry": 0.0, "isotope": "133Cs", "quadrupole_coupling_size_MHz": 0.252, "highest_NQR_line_MHz": 0.054}, "Tl": {"Vzz_1e21_V_per_m2": 5.86, "asymmetry": 0.0}, "Hf": {"Vzz_1e21_V_per_m2": -0.36, "asymmetry": 0.0, "isotope": "177Hf", "quadrupole_coupling_size_MHz": 29.7, "highest_NQR_line_MHz": 6.36}, "Br": {"Vzz_1e21_V_per_m2": 14.4, "asymmetry": 0.31, "Vzz_axis": "towards a neighbouring Hf", "isotope": "79Br", "quadrupole_coupling_size_MHz": 108, "highest_NQR_line_MHz": 54.8}}}, "ground_state": {"method": "r²SCAN+rVV10", "program": "dft", "energy_above_hull_meV_per_atom": 98, "magnetic_order": "none"}, "notes_on_the_results": {"notes": ["By Löwdin's projections, Br's p orbital along the axis of Vzz holds 1.70 electrons, and the two across it 1.83 each on average. These counts move charge from anions to cations, so they compare only between sites with like neighbours, and to about 0.03 electron. In our tests an imbalance of under 0.2 electron followed the gradient poorly."]}, "run_times": {"this_property": ["r²SCAN+rVV10 single point with electric field gradients (18 atoms, 75 k-points): 14 s on 16 vCPUs (Intel Xeon).", "r²SCAN+rVV10 single point (18 atoms, 75 k-points): 23 s on 16 vCPUs (Intel Xeon).", "Together these used 9.9 vCPU-minutes."]}}